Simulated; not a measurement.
{"formula": "Li4Ta3NbO12", "space_group": "R3", "property": "Raman spectrum", "method": {"name": "harmonic modes at Γ, from force constants, Born charges and Raman tensors by perturbation theory in r²SCAN, with Placzek's formula for a powder's areas at 532 nm and 300 K, off resonance", "program": "The DFT code, with our own scripts for the modes, their symmetries and their areas", "known_error": "In our tests on 40 insulators, half of 110 measured Raman lines were met within 1.4%, and nine in ten within 7%; the line of largest area was the one that is measured strongest in 8 of 10 crystals (whose spectra we took from memory), and no efficiency was set against a measured one."}, "notes": ["Strongest means of largest area. Widths aren't calculated, and a narrow line may stand taller.", "Only a few kinds of bond are examined in naming a mode's motion, so it may also stretch others.", "Polar modes are given at their transverse frequencies, with only the Raman area that is scattered within about 15 cm⁻¹ of those. Their longitudinal and oblique waves scatter at other frequencies, and are left out of the lines, the total and the shares.", "The values leave out spin–orbit coupling.", "The remaining notes are on the crystal's structure and ground state.", "In a wide-gap oxide of Ti, V, Nb, Ta, Mo or W, the gap in r²SCAN is typically 0 to 15% below the measured edge of absorption, by our tests."], "caution": "Some of these results are doubtful; see the notes after them.", "structure": {"cell": {"a": 5.136, "c": 27.638}, "sites": [["Li", "3a", 0, 0, 0], ["Li", "3a", 0, 0, 0.2489], ["Li", "3a", 0, 0, 0.4987], ["Li", "3a", 0, 0, 0.7482], ["Ta", "3a", 0, 0, 0.1405], ["Ta", "3a", 0, 0, 0.3905], ["Ta", "3a", 0, 0, 0.8904], ["Nb", "3a", 0, 0, 0.6402], ["O", "9b", 0.0459, 0.7025, 0.3567], ["O", "9b", 0.0469, 0.3439, 0.1067], ["O", "9b", 0.0469, 0.3436, 0.6066], ["O", "9b", 0.0471, 0.703, 0.8567]], "relaxed_in": "r²SCAN", "starting_structure": "an ordered model of a disordered alloy, made by putting other elements into a structure from the Materials Project or the Crystallography Open Database and relaxing it with the learned potential PET-OMat"}, "values": {"lines_allowed_by_symmetry": 38, "strongest_line_cm-1": 602, "strongest_line_percent_of_area": 20, "strongest_line_efficiency_1e-9_per_cm_per_sr": 650, "total_efficiency_1e-9_per_cm_per_sr": 3200, "lines": [{"frequency_cm-1": 120, "symmetry": "E", "area_percent_of_strongest": "<1", "kinetic_energy_and_motion": "Ta 77%, O 19%"}, {"frequency_cm-1": 132, "symmetry": "E", "area_percent_of_strongest": 9, "kinetic_energy_and_motion": "Ta 57%, O 26%"}, {"frequency_cm-1": 149, "symmetry": "E", "area_percent_of_strongest": 69, "kinetic_energy_and_motion": "O 55%, Nb 24%, Ta 19%"}, {"frequency_cm-1": 155, "symmetry": "A", "area_percent_of_strongest": "<1", "kinetic_energy_and_motion": "Ta 82%"}, {"frequency_cm-1": 168, "symmetry": "A", "area_percent_of_strongest": 6, "kinetic_energy_and_motion": "Ta 65%"}, {"frequency_cm-1": 197, "symmetry": "A", "area_percent_of_strongest": 5, "kinetic_energy_and_motion": "Li 35%, Nb 28%, Ta 23%"}, {"frequency_cm-1": 210, "symmetry": "E", "area_percent_of_strongest": 31, "kinetic_energy_and_motion": "O 60%, Ta 21%"}, {"frequency_cm-1": 223, "symmetry": "A", "area_percent_of_strongest": 83, "kinetic_energy_and_motion": "O 72%"}, {"frequency_cm-1": 240, "symmetry": "E", "area_percent_of_strongest": 9, "kinetic_energy_and_motion": "O 81%"}, {"frequency_cm-1": 246, "symmetry": "E", "area_percent_of_strongest": 13, "kinetic_energy_and_motion": "O 77%"}, {"frequency_cm-1": 259, "symmetry": "E", "area_percent_of_strongest": 12, "kinetic_energy_and_motion": "O 91%"}, {"frequency_cm-1": 265, "symmetry": "A", "area_percent_of_strongest": 11, "kinetic_energy_and_motion": "Li 85%"}, {"frequency_cm-1": 271, "symmetry": "A", "area_percent_of_strongest": 2, "kinetic_energy_and_motion": "Li 69%, O 27%"}, {"frequency_cm-1": 278, "symmetry": "A", "area_percent_of_strongest": 4, "kinetic_energy_and_motion": "Li 65%, O 28%"}, {"frequency_cm-1": 301, "symmetry": "A", "area_percent_of_strongest": 4, "kinetic_energy_and_motion": "Li 43%, O 40%"}, {"frequency_cm-1": 319, "symmetry": "E", "area_percent_of_strongest": 29, "kinetic_energy_and_motion": "O 49%, Li 23%, Ta 17%"}, {"frequency_cm-1": 351, "symmetry": "A", "area_percent_of_strongest": "<1", "kinetic_energy_and_motion": "O 86%"}, {"frequency_cm-1": 354, "symmetry": "A", "area_percent_of_strongest": "<1", "kinetic_energy_and_motion": "O 86%"}, {"frequency_cm-1": 360, "symmetry": "E", "area_percent_of_strongest": "<1", "kinetic_energy_and_motion": "Li 74%, O 19%"}, {"frequency_cm-1": 362, "symmetry": "A", "area_percent_of_strongest": 5, "kinetic_energy_and_motion": "O 97%"}, {"frequency_cm-1": 364, "symmetry": "E", "area_percent_of_strongest": 4, "kinetic_energy_and_motion": "Li 73%, O 22%"}, {"frequency_cm-1": 369, "symmetry": "E", "area_percent_of_strongest": 3, "kinetic_energy_and_motion": "Li 75%, O 19%"}, {"frequency_cm-1": 383, "symmetry": "E", "area_percent_of_strongest": 19, "kinetic_energy_and_motion": "Li 81%"}, {"frequency_cm-1": 393, "symmetry": "A", "area_percent_of_strongest": "<1", "kinetic_energy_and_motion": "O 72%"}, {"frequency_cm-1": 407, "symmetry": "E", "area_percent_of_strongest": "<1", "kinetic_energy_and_motion": "O 84%"}, {"frequency_cm-1": 411, "symmetry": "E", "area_percent_of_strongest": "<1", "kinetic_energy_and_motion": "O 84%"}, {"frequency_cm-1": 453, "symmetry": "A", "area_percent_of_strongest": "<1", "kinetic_energy_and_motion": "O 81%"}, {"frequency_cm-1": 455, "symmetry": "E", "area_percent_of_strongest": 14, "kinetic_energy_and_motion": "O 98%"}, {"frequency_cm-1": 459, "symmetry": "A", "area_percent_of_strongest": "<1", "kinetic_energy_and_motion": "O 83%"}, {"frequency_cm-1": 467, "symmetry": "A", "area_percent_of_strongest": "<1", "kinetic_energy_and_motion": "O 74%"}, {"frequency_cm-1": 580, "symmetry": "E", "area_percent_of_strongest": 50, "kinetic_energy_and_motion": "O 97%; stretches Ta–O and Nb–O"}, {"frequency_cm-1": 602, "symmetry": "A", "area_percent_of_strongest": 100, "kinetic_energy_and_motion": "O 98%; stretches Ta–O"}, {"frequency_cm-1": 620, "symmetry": "E", "area_percent_of_strongest": 2, "kinetic_energy_and_motion": "O 93%; stretches Ta–O"}, {"frequency_cm-1": 627, "symmetry": "E", "area_percent_of_strongest": 1, "kinetic_energy_and_motion": "O 96%; stretches Ta–O"}, {"frequency_cm-1": 667, "symmetry": "E", "area_percent_of_strongest": 4, "kinetic_energy_and_motion": "O 94%; stretches Ta–O"}, {"frequency_cm-1": 873, "symmetry": "A", "area_percent_of_strongest": 2, "kinetic_energy_and_motion": "O 95%; stretches Ta–O"}, {"frequency_cm-1": 884, "symmetry": "A", "area_percent_of_strongest": "<1", "kinetic_energy_and_motion": "O 94%; stretches Ta–O"}, {"frequency_cm-1": 911, "symmetry": "A", "area_percent_of_strongest": "<1", "kinetic_energy_and_motion": "O 99%; stretches Ta–O"}], "optical_modes_by_where_symmetry_allows_them": {"Raman and infrared": "19A + 19E"}, "mean_electronic_permittivity": 4.72}, "ground_state": {"method": "r²SCAN", "program": "dft", "energy_above_hull_meV_per_atom": 1, "magnetic_order": "none"}, "notes_on_the_results": {"notes": ["The line at 223 cm⁻¹ is 83% as strong as the strongest, so a small error could make them change places.", "In the vibration at 602 cm⁻¹, with the largest move of an atom taken as 0.1 Å, the first-order changes of length include −0.08 to +0.10 Å for Nb–O (1.90 to 2.09 Å long, and changing most at 1.90), −0.07 to +0.10 Å for Ta–O (1.90 to 2.09 Å long, and changing most at 1.90) and −0.04 to −0.01 Å for Li–O (2.03 to 2.29 Å long, and changing most at 2.03).", "A separate calculation of its harmonic spectrum, by frozen waves, found no imaginary mode at its own wavevectors."]}, "run_times": {"this_property": ["r²SCAN DFPT Γ-point phonons, permittivity and Born charges with their ground state (20 atoms, 49 k-points, further k-points of its own for the field's response): 32 s on 16 vCPUs (AMD EPYC).", "r²SCAN DFPT Raman tensors and χ⁽²⁾ with their ground state (20 atoms, 3×3×3 k-mesh, 6×6×6 k-mesh for the density and further k-points of its own for the field's response): 2.1 min on 16 vCPUs (Intel Xeon).", "Together these used 42 vCPU-minutes."]}}